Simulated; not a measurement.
{"formula": "LiH2PO3", "space_group": "Pna2_1", "property": "dielectric response", "method": {"name": "r²SCAN perturbation theory, at 0 K", "program": "dft"}, "notes": ["Any group that turns in the real crystal, and would add to the static permittivity, is held here in one orientation.", "The indices and the reflectance, at normal incidence, hold well below the gap and above the vibrations, and the polarisability is by Clausius and Mossotti's relation. A single permittivity is a mean over directions, and the single index and the reflectance follow from the mean electronic permittivity. The principal indices are listed lowest first, and the birefringence is their spread.", "Tensors have x along a and y in the plane of a and b, and a Born tensor is that of the atom at its site's listed position, with a row for each direction of the field. An element's sites are numbered in the structure's order.", "The listed frequencies are harmonic, at Γ and transverse, with each degenerate set given once. Stability away from Γ wasn't calculated.", "The static permittivity is for a cell that keeps its shape, so it leaves out any part from a piezoelectric strain.", "The remaining notes are on the crystal's structure and ground state.", "The gap in r²SCAN is typically 20 to 30% too narrow, by our tests."], "caution": "Some of these results are doubtful; see the notes after them.", "values": {"static_permittivity": 4.69, "electronic_permittivity": 2.33, "ionic_permittivity": 2.36, "refractive_index": 1.53, "principal_refractive_indices": [1.52, 1.524, 1.54], "birefringence": 0.02, "reflectance_below_the_gap": 0.044, "electronic_polarisability_Å3_per_formula_unit": 5.27, "static_permittivity_tensor": [[4.32, 0, 0], [0, 5.17, 0], [0, 0, 4.59]], "electronic_permittivity_tensor": [[2.32, 0, 0], [0, 2.37, 0], [0, 0, 2.31]], "born_charges_e": [{"site": "Li", "mean": 1.08, "tensor": [[1.15, 0.03, 0.05], [0.01, 1.02, 0.05], [-0.05, -0.05, 1.06]]}, {"site": "H1", "mean": -0.18, "tensor": [[-0.17, 0, -0.03], [0.03, -0.2, -0.04], [0, 0, -0.18]]}, {"site": "H2", "mean": 0.84, "tensor": [[0.61, 0.57, 0.25], [0.44, 1.31, 0.44], [0.3, 0.64, 0.6]]}, {"site": "P", "mean": 2.66, "tensor": [[2.91, 0.28, 0.04], [-0.06, 2.14, 0.54], [-0.22, 0.33, 2.93]]}, {"site": "O1", "mean": -1.42, "tensor": [[-1.53, -0.48, -0.19], [-0.37, -1.44, -0.3], [-0.19, -0.31, -1.27]]}, {"site": "O2", "mean": -1.45, "tensor": [[-0.99, -0.33, 0], [-0.14, -1.35, -0.43], [0.07, -0.31, -2.02]]}, {"site": "O3", "mean": -1.52, "tensor": [[-1.98, -0.34, -0.15], [-0.43, -1.48, -0.21], [-0.32, -0.31, -1.11]]}], "infrared_active_frequencies_cm-1": [74, 77, 90, 104, 127, 137, 139, 142, 157, 171, 179, 179, 273, 294, 311, 350, 382, 383, 387, 403, 427, 429, 430, 454, 470, 477, 478, 501, 526, 526, 546, 555, 576, 885, 894, 894, 943, 945, 955, 1017, 1019, 1019, 1024, 1028, 1046, 1051, 1052, 1092, 1163, 1163, 1175, 1323, 1333, 1336, 2503, 2504, 2505, 2642, 2646, 2704], "permittivity_that_each_adds": [0.0, 0.02, 0.12, 0.05, 0.0, 0.0, 0.01, 0.17, 0.13, 0.0, 0.03, 0.12, 0.02, 0.0, 0.22, 0.19, 0.01, 0.0, 0.0, 0.04, 0.07, 0.01, 0.0, 0.15, 0.07, 0.03, 0.01, 0.22, 0.04, 0.06, 0.0, 0.03, 0.05, 0.07, 0.0, 0.0, 0.0, 0.02, 0.01, 0.0, 0.03, 0.0, 0.04, 0.0, 0.0, 0.02, 0.01, 0.01, 0.11, 0.01, 0.0, 0.01, 0.01, 0.01, 0.0, 0.0, 0.0, 0.03, 0.06, 0.02], "other_optical_frequencies_cm-1": [77, 80, 129, 146, 173, 275, 335, 424, 446, 460, 521, 565, 881, 953, 1016, 1047, 1093, 1246, 1333, 2505, 2733], "highest_polar_longitudinal_frequency_cm-1": 2757}, "measured": ["Measured on LiH2PO3 (phase not stated): refractive index 1.56 (single crystal, at 1060 nm, middle principal value).", "Measured on LiH2PO3 (phase not stated): refractive index 1.526 (single crystal, at 1064 nm, least principal value).", "Measured on LiH2PO3 (phase not stated): refractive index 1.57 (single crystal, at 435 nm, greatest principal value)."], "structure": {"cell": {"a": 11.033, "b": 5.048, "c": 5.154}, "sites": [["Li", "4a", 0.0796, 0.0141, 0], ["H", "4a", 0.1282, 0.5762, 0.396], ["H", "4a", 0.1599, 0.5013, 0.8632], ["P", "4a", 0.1537, 0.32, 0.4836], ["O", "4a", 0.0693, 0.1218, 0.3614], ["O", "4a", 0.1229, 0.3337, 0.7852], ["O", "4a", 0.2124, 0.771, 0.9414]], "relaxed_in": "r²SCAN", "starting_structure": "a calculated one from the Materials Project"}, "ground_state": {"method": "r²SCAN", "program": "dft", "energy_above_hull_meV_per_atom": 2, "magnetic_order": "none"}, "notes_on_the_results": {"notes": ["Of the 2.36 that the ions add to the mean permittivity, 0.22 comes from the vibration at 311 cm⁻¹ (kinetic energy 81% O), 0.22 from that at 501 cm⁻¹ (64% O and 26% Li) and 0.19 from that at 350 cm⁻¹ (61% Li and 29% O). The lowest vibration that adds 0.1 or more is at 90 cm⁻¹ (78% O), and adds 0.12. The polar vibrations' mean frequency, weighted by what each adds and taken over inverse squares, is 225 cm⁻¹. That leaves out those under 90 cm⁻¹, which together add only 0.02.", "The lowest optical vibration's kinetic energy is 57% O and 37% P, and the highest one's 93% H.", "A proton lies in a short hydrogen bond, which harmonic vibrations describe poorly."], "on_the_method": {"known_error": "In our tests against measurements, in r²SCAN, electronic permittivities of main-group and closed-shell compounds were typically 4% too high (65 crystals), and static ones under 20 were 4% off (85, mostly measured at room temperature), but no tested crystal was molecular or hydrogen-bonded."}}, "run_times": {"this_property": ["r²SCAN DFPT Γ-point phonons, permittivity and Born charges with their ground state (28 atoms, 32 k-points, further k-points of its own for the field's response): 38 s on 16 vCPUs (AMD EPYC)."]}}